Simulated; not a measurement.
{"material": "amorphous SiO₂/largely crystalline HfO₂ with an oxide layer of 75% Al and 25% Ga", "family": "dipole layers between amorphous silica and largely crystalline hafnia", "design": {"dopant": "Ga", "codopant": "Al", "share": 75}, "added_cations_1e14_per_cm2": {"Al": 5.44, "Ga": 1.81}, "method": "Learned potentials made this structure. NEP89 quenched the two films, and PET-MAD relaxed them, and then, with every mass set to 25 u, melted the middle of the stack at 5000 K, held it at 3200 K for 4.5 ps, cooled it to 1400 K in 9 ps and then to 100 K, and relaxed it. r²SCAN at 500 eV (PAW, Γ point, dipole correction) then relaxed it for up to 12 steps, towards 0.12 eV/Å. Atoms tagged 0 stayed where the potentials put them, and those tagged 2 moved as one body. The undoped stacks' and crystalline oxides' values were calculated beforehand in the DFT code, with the same PAW files. A threshold shift is the vacuum step of a blank, which is the same stack with a layer of HfO₂, less this stack's.", "check_against_measurements": "This method missed its check: for six elements, differences between mean shifts were 0.32 V off, where 0.25 was allowed and predicting no change gives 0.44. That supports a large change's direction, and not its size. The other quantities are unchecked. Measured with Al alone, in other stacks: +40 mV for each 10¹⁴/cm² (Suarez-Segovia et al., IEEE Electron Device Letters), and +0.12 V for 0.56 nm of its oxide (Zheng et al., IEEE Transactions on Electron Devices, 2022). No measured shift was compared for Ga.", "limits": "There is no silicon channel, gate metal or fixed charge, and the layer was put at the interface by hand. The potentials have no explicit long-range electrostatics. PET-MAD's energies favour large dipoles more than r²SCAN's do, so it probably exaggerates differences between layers. The slab's free faces can set its gap. The melt's height is fixed by an assumed volume for each oxide, which the added thickness mostly repeats.", "note": "This is one small glass. Its step scatters from glass to glass by 0.6 to 1.2 V, depending on the layer, so only the mean of many is a prediction. A state's shares are as the DFT code divides it among the atoms, and another division would give other shares.", "zero_of_the_shifts": "The blank only adds HfO₂ to HfO₂, which should shift nothing, yet its vacuum step lies 0.26 ± 0.05 V from that of the stack with no layer, for an unknown cause. So the zero of these shifts is unsure by about that much, and those from the blank were mostly more negative than the measured ones.", "threshold_shift_of_all_cells_V": {"mean": 0.193, "standard_error": 0.076, "cells": 128, "mean_from_the_stack_with_no_layer": 0.458}, "r2SCAN": {"vacuum_step_hafnia_less_silica_eV": -1.302, "slab_gap_eV": 4.031, "highest_filled_state_shares": {"Si": 0.0, "O": 0.95, "Hf": 0.03, "Al": 0.01, "Ga": 0.0}, "lowest_empty_state_shares": {"Si": 0.0, "O": 0.39, "Hf": 0.61, "Al": 0.0, "Ga": 0.0}, "threshold_shift_V": -0.531, "largest_force_left_eV_per_angstrom": 0.083, "dopants": {"Al": {"effective_coordination_number": 4.15, "oxygen_bond_angstrom": 1.8, "share_of_its_oxygens_on_Si": 0.2, "share_of_its_oxygens_on_Hf": 0.75}, "Ga": {"effective_coordination_number": 3.88, "oxygen_bond_angstrom": 1.856, "share_of_its_oxygens_on_Si": 0.29, "share_of_its_oxygens_on_Hf": 0.57}}, "Si_O_Si_bridges": 43, "oxygens_on_one_Si": 10, "O_O_bonds": 0}, "structure_from_the_learned_potentials": {"cell_angstrom": [10.5, 10.5, 29.0], "elements": "Si O O O O Si O Si O O O O O O O O Si O O O O Si Si O Si Si Si Si O O O O O O O O O Si O O O Si Si O O O Si O Si Si Si Si O O Si O O O O O O O Si Si O O Si Si O Si O O Hf O O O Hf O O Hf O Hf Hf Hf O O O Hf Hf Hf O O O O O O O O O O O Hf O Hf Hf O O O Hf Hf O Hf O Hf O O O O O Hf Hf O O O O O Hf O O O O Hf Hf O Hf O O O O O O O Hf Hf O O O Al O O Al Al Al O Al O O O O Ga O O Ga Al", "tags": "11111001100110100000000001110111011111111100100110011011011010110000000121211111112121121212121212212222112111111121222221222111221221112222122211111111111111111111", "positions_angstrom": [[2.64, 0.019, 11.392], [5.817, 4.057, 11.233], [8.988, 8.817, 15.218], [2.339, 9.384, 12.48], [4.048, 10.404, 10.596], [8.188, 0.898, 6.988], [1.486, 5.811, 5.339], [2.842, 2.359, 13.468], [10.404, 6.868, 11.147], [5.612, 6.841, 7.336], [10.018, 4.666, 8.599], [8.219, 3.396, 10.252], [6.626, 5.336, 15.994], [2.063, 1.444, 7.959], [8.584, 8.62, 10.673], [3.98, 1.221, 6.011], [5.26, 0.381, 6.581], [0.76, 6.857, 7.655], [5.217, 0.581, 8.182], [10.128, 4.132, 6.092], [8.543, 2.496, 7.315], [6.962, 6.324, 8.134], [1.515, 7.2, 6.248], [6.756, 0.891, 6.176], [4.861, 9.972, 9.29], [1.274, 6.028, 11.281], [9.163, 2.056, 10.574], [9.197, 10.159, 16.117], [9.312, 0.175, 6.014], [4.08, 3.362, 13.22], [7.953, 5.883, 11.218], [2.303, 6.801, 12.243], [3.102, 7.544, 6.462], [10.243, 0.598, 15.314], [9.609, 4.331, 13.524], [2.682, 1.415, 12.175], [6.311, 9.589, 10.038], [0.233, 3.55, 12.735], [1.536, 10.479, 10.217], [10.223, 1.626, 9.372], [6.452, 5.374, 9.303], [5.585, 3.166, 12.568], [1.259, 4.335, 6.053], [4.125, 8.691, 8.597], [1.804, 5.837, 9.776], [7.865, 5.227, 7.269], [2.407, 1.551, 6.329], [8.684, 7.429, 13.048], [8.868, 7.204, 11.463], [0.943, 5.465, 8.476], [9.067, 4.085, 7.348], [7.777, 9.15, 9.351], [10.106, 2.357, 11.855], [0.387, 9.993, 7.878], [9.609, 7.62, 14.348], [5.8, 1.622, 12.258], [1.448, 0.438, 5.633], [8.19, 0.84, 10.946], [6.296, 2.796, 20.268], [7.754, 7.709, 8.567], [1.378, 2.985, 13.747], [8.077, 10.421, 8.333], [7.16, 4.622, 10.543], [2.138, 8.004, 13.325], [0.643, 8.482, 5.696], [5.111, 9.277, 6.257], [0.287, 9.986, 6.255], [4.492, 8.036, 7.14], [2.027, 2.975, 5.595], [0.948, 0.635, 8.88], [1.867, 4.512, 7.556], [5.648, 2.706, 16.009], [8.521, 9.761, 22.122], [1.006, 2.524, 16.653], [4.64, 9.754, 23.608], [8.875, 1.748, 17.696], [9.677, 0.847, 19.347], [2.246, 9.918, 16.528], [4.415, 6.346, 16.837], [4.115, 8.407, 16.179], [9.638, 4.539, 17.496], [4.613, 7.893, 19.505], [0.687, 1.0, 23.219], [2.354, 2.805, 18.281], [7.406, 1.012, 21.839], [8.8, 6.204, 20.075], [0.678, 9.31, 19.595], [5.938, 1.007, 23.233], [9.588, 8.089, 19.32], [3.278, 6.245, 22.128], [2.984, 8.036, 18.107], [1.832, 9.747, 23.647], [6.263, 6.661, 19.327], [4.641, 6.249, 23.61], [3.692, 6.124, 19.894], [1.833, 6.245, 23.647], [3.63, 1.205, 17.84], [7.086, 6.261, 23.661], [1.836, 2.746, 23.646], [0.408, 6.631, 18.664], [4.691, 4.505, 21.645], [0.689, 7.998, 23.224], [4.687, 1.002, 21.647], [0.688, 4.498, 23.222], [8.01, 4.614, 14.66], [6.172, 8.024, 15.531], [4.644, 2.757, 23.602], [6.243, 1.116, 18.014], [10.034, 4.683, 19.542], [2.477, 5.956, 17.847], [3.541, 2.704, 19.969], [5.106, 1.414, 19.556], [9.246, 2.828, 19.972], [5.818, 4.717, 19.951], [9.934, 1.012, 21.635], [8.359, 2.989, 15.701], [9.938, 8.006, 21.64], [4.691, 7.997, 21.65], [9.891, 9.761, 23.593], [5.937, 4.507, 23.235], [8.524, 6.261, 22.128], [3.77, 9.847, 19.918], [7.409, 8.009, 21.842], [7.087, 2.758, 23.655], [7.083, 9.759, 23.652], [8.545, 9.769, 20.026], [6.663, 6.985, 17.221], [8.623, 7.24, 17.612], [2.16, 0.997, 21.831], [9.892, 6.256, 23.601], [3.345, 4.105, 17.098], [8.522, 2.762, 22.124], [3.277, 9.748, 22.13], [1.129, 1.233, 18.933], [2.199, 9.969, 18.564], [3.223, 7.929, 14.491], [9.935, 4.509, 21.639], [2.164, 7.996, 21.838], [7.408, 4.514, 21.844], [2.16, 4.497, 21.833], [1.277, 6.189, 16.379], [9.894, 2.757, 23.595], [5.94, 8.005, 23.237], [3.276, 2.749, 22.124], [7.653, 0.261, 15.857], [0.63, 7.944, 13.939], [4.974, 10.191, 15.491], [6.582, 9.625, 14.864], [9.63, 9.785, 17.64], [9.324, 6.296, 15.274], [10.096, 6.226, 16.954], [7.247, 1.848, 16.756], [9.792, 2.92, 16.75], [6.655, 3.859, 13.547], [5.086, 4.457, 16.586], [1.476, 4.412, 19.042], [5.508, 8.615, 17.875], [1.05, 4.527, 11.762], [5.762, 4.242, 18.16], [4.508, 1.295, 16.176], [6.844, 9.734, 13.188], [3.034, 1.523, 14.885], [1.457, 0.916, 15.745], [6.838, 0.297, 11.884]]}, "structure_after_r2SCAN": {"cell_angstrom": [10.5, 10.5, 29.0], "elements": "Si O O O O Si O Si O O O O O O O O Si O O O O Si Si O Si Si Si Si O O O O O O O O O Si O O O Si Si O O O Si O Si Si Si Si O O Si O O O O O O O Si Si O O Si Si O Si O O Hf O O O Hf O O Hf O Hf Hf Hf O O O Hf Hf Hf O O O O O O O O O O O Hf O Hf Hf O O O Hf Hf O Hf O Hf O O O O O Hf Hf O O O O O Hf O O O O Hf Hf O Hf O O O O O O O Hf Hf O O O Al O O Al Al Al O Al O O O O Ga O O Ga Al", "tags": "11111001100110100000000001110111011111111100100110011011011010110000000121211111112121121212121212212222112111111121222221222111221221112222122211111111111111111111", "positions_angstrom": [[2.662, 0.028, 11.402], [5.917, 4.163, 11.35], [9.164, 8.856, 15.287], [2.407, 9.329, 12.429], [4.055, 10.452, 10.58], [8.188, 0.898, 6.988], [1.486, 5.811, 5.339], [2.894, 2.383, 13.509], [10.493, 6.949, 11.2], [5.612, 6.841, 7.336], [10.018, 4.666, 8.599], [8.276, 3.435, 10.292], [6.758, 5.424, 16.057], [2.063, 1.444, 7.959], [8.604, 8.638, 10.679], [3.98, 1.221, 6.011], [5.26, 0.381, 6.581], [0.76, 6.857, 7.655], [5.217, 0.581, 8.182], [10.128, 4.132, 6.092], [8.543, 2.496, 7.315], [6.962, 6.324, 8.134], [1.515, 7.2, 6.248], [6.756, 0.891, 6.176], [4.861, 9.972, 9.29], [1.33, 6.049, 11.301], [9.206, 2.08, 10.587], [9.364, 10.2, 16.186], [9.312, 0.175, 6.014], [4.113, 3.401, 13.228], [8.051, 5.931, 11.252], [2.394, 6.752, 12.289], [3.102, 7.544, 6.462], [10.403, 0.651, 15.393], [9.63, 4.325, 13.521], [2.718, 1.38, 12.264], [6.309, 9.57, 10.021], [0.273, 3.555, 12.744], [1.542, 10.516, 10.236], [10.229, 1.638, 9.363], [6.51, 5.394, 9.341], [5.64, 3.219, 12.634], [1.259, 4.335, 6.053], [4.125, 8.691, 8.597], [1.804, 5.846, 9.776], [7.865, 5.227, 7.269], [2.407, 1.551, 6.329], [8.787, 7.486, 13.102], [8.947, 7.26, 11.508], [0.943, 5.465, 8.476], [9.067, 4.085, 7.348], [7.777, 9.146, 9.354], [10.166, 2.349, 11.865], [0.387, 9.993, 7.878], [9.733, 7.642, 14.397], [5.829, 1.683, 12.263], [1.448, 0.438, 5.633], [8.214, 0.878, 10.951], [6.526, 2.942, 20.358], [7.754, 7.709, 8.567], [1.426, 3.016, 13.764], [8.077, 10.421, 8.333], [7.24, 4.677, 10.591], [2.255, 7.991, 13.343], [0.643, 8.482, 5.696], [5.111, 9.277, 6.257], [0.287, 9.986, 6.255], [4.492, 8.036, 7.14], [2.027, 2.975, 5.595], [0.948, 0.635, 8.88], [1.867, 4.512, 7.556], [5.801, 2.783, 16.129], [8.8, 9.909, 22.246], [1.147, 2.609, 16.79], [4.919, 9.902, 23.732], [9.038, 1.843, 17.833], [9.91, 0.973, 19.465], [2.427, 10.022, 16.63], [4.558, 6.454, 16.887], [4.244, 8.494, 16.218], [9.82, 4.643, 17.629], [4.834, 8.02, 19.6], [0.966, 1.148, 23.343], [2.545, 2.929, 18.402], [7.685, 1.16, 21.962], [9.021, 6.35, 20.188], [0.882, 9.432, 19.653], [6.217, 1.155, 23.356], [9.786, 8.223, 19.371], [3.557, 6.393, 22.252], [3.18, 8.147, 18.21], [2.11, 9.895, 23.77], [6.483, 6.788, 19.394], [4.92, 6.397, 23.733], [3.936, 6.256, 20.006], [2.112, 6.393, 23.77], [3.812, 1.331, 17.933], [7.365, 6.409, 23.784], [2.115, 2.894, 23.769], [0.598, 6.748, 18.755], [4.97, 4.653, 21.768], [0.968, 8.146, 23.347], [4.966, 1.15, 21.771], [0.967, 4.646, 23.346], [8.092, 4.633, 14.723], [6.315, 8.119, 15.583], [4.923, 2.905, 23.725], [6.439, 1.195, 18.14], [10.252, 4.832, 19.665], [2.642, 6.078, 17.936], [3.778, 2.867, 20.064], [5.324, 1.557, 19.674], [9.497, 2.965, 20.086], [6.027, 4.851, 20.034], [10.212, 1.16, 21.759], [8.512, 3.074, 15.828], [10.217, 8.154, 21.763], [4.97, 8.145, 21.774], [10.17, 9.909, 23.717], [6.216, 4.655, 23.358], [8.803, 6.409, 22.251], [4.0, 9.977, 20.03], [7.688, 8.157, 21.966], [7.366, 2.907, 23.778], [7.362, 9.907, 23.775], [8.785, 9.906, 20.148], [6.826, 7.086, 17.277], [8.801, 7.328, 17.672], [2.439, 1.146, 21.955], [10.171, 6.404, 23.724], [3.496, 4.215, 17.174], [8.801, 2.91, 22.247], [3.556, 9.896, 22.253], [1.359, 1.352, 19.067], [2.426, 10.084, 18.668], [3.346, 8.004, 14.517], [10.214, 4.657, 21.762], [2.443, 8.144, 21.962], [7.687, 4.662, 21.967], [2.439, 4.645, 21.956], [1.436, 6.297, 16.472], [10.173, 2.905, 23.719], [6.218, 8.153, 23.36], [3.555, 2.897, 22.248], [7.82, 0.316, 15.951], [0.756, 7.932, 13.98], [5.114, 10.29, 15.563], [6.72, 9.725, 14.944], [9.797, 9.862, 17.717], [9.461, 6.314, 15.328], [10.245, 6.311, 17.023], [7.416, 1.899, 16.865], [9.935, 3.028, 16.895], [6.701, 3.822, 13.684], [5.233, 4.544, 16.666], [1.693, 4.545, 19.172], [5.675, 8.702, 17.926], [1.053, 4.548, 11.758], [5.91, 4.378, 18.245], [4.632, 1.394, 16.242], [6.979, 9.854, 13.27], [3.136, 1.628, 14.964], [1.59, 1.01, 15.868], [6.907, 0.388, 11.954]]}, "run_times": ["melt and quench of 2 cells with the learned potential PET-MAD, 64 runs (164 atoms): 2,020 to 6,448 s each on 4 vCPUs (AMD EPYC, Intel Xeon).", "r²SCAN relaxation, 128 runs (164 atoms): 102 to 666 s each on 16 vCPUs (AMD EPYC, Intel Xeon).", "HSE06 single point, 4 runs (164 atoms): 408 to 1,128 s each on 16 vCPUs (AMD EPYC, Intel Xeon)."]}